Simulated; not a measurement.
{"formula": "CaAg2O4", "space_group": "I4_1/a", "property": "point defect", "of": {"defect": "O vacancy"}, "method": {"name": "r²SCAN supercell at one k-point, searched from several starting structures in PBEsol, corrected for its size, and set against HSE06's band edges", "program": "VASP 6.6.1, with our DFT code for the band edges and the permittivity, and pydefect 0.10.1 for the correction", "known_error": "Seven anion vacancies' levels were 0.6 eV from measured ones on average; formation energies were 0.5 eV off for Schottky and Frenkel pairs, nearly all in halides, and a like calculation of neutral oxygen vacancies was 0.8 eV off."}, "notes": ["Charges from +2 to −2 were calculated, in a supercell of 70 atoms whose images lie 10.1 Å apart. There, at one mean-value k-point, away from Γ, VASP relaxed ten defect structures with PBEsol, and then, with r²SCAN, the best at each charge that the defect held. A relaxation stops, often at its first step in the second functional, once it is predicted to gain under 4 meV more in the first or 8 meV in the second, and that gain is counted. One that runs out of steps may have up to 50 meV left. The size correction (after Kumagai and Oba) uses a static permittivity of 10.5 to 13.5 by axis.", "The remaining notes are on the crystal's structure and ground state.", "In our tests on oxides and fluorides of Cu or Ag that is beyond divalent, the gap in r²SCAN was typically 45 to 65% narrower than HSE06's, which may itself be too wide."], "caution": "Some of these results are doubtful; see the notes after them.", "structure": {"origin_choice": 2, "cell": {"a": 5.939, "c": 10.056}, "sites": [["Ag", "8c", 0, 0, 0], ["Ca", "4b", 0, 0.25, 0.625], ["O", "16f", 0.1488, 0.0456, 0.8233]], "relaxed_in": "r²SCAN", "starting_structure": "a calculated one from the Materials Project"}, "values": {"host_band_gap_eV": 2.48, "stable_charges": [2, 1, 0, -1], "transition_levels": [{"charges": "+2/+1", "above_valence_band_eV": 0.72, "below_conduction_band_eV": 1.76}, {"charges": "+1/0", "above_valence_band_eV": 1.29, "below_conduction_band_eV": 1.19}, {"charges": "0/-1", "above_valence_band_eV": 2.28, "below_conduction_band_eV": 0.2}], "formation_energy_with_fermi_level_at_valence_band_top_eV": {"+2": -0.8, "+1": -0.08, "0": 1.21, "-1": 3.49, "-2": 6.71}, "formation_energy_with_fermi_level_in_mid_gap_eV": 1.16, "growth_for_these_energies": {"chemical_potentials_from_elements_at_0_K_eV": {"O": -0.4}, "in_equilibrium_with": ["solid CaAgO₂ (structure by analogy)", "solid Ag₃O from the Materials Project"]}, "unpaired_electrons": {"+2": 0, "+1": 1, "0": 0, "-1": 1}, "capture_of_a_carrier": {"charge_before": 0, "captures": "hole", "zero_phonon_line_eV": 1.29, "relaxation_energy_eV": 0.19, "mean_phonon_energy_meV": 38, "huang_rhys_factor": 4.9, "classical_barrier_to_nonradiative_capture_eV": 1.62, "emission_peak_if_radiative_eV": 1.1, "emission_width_at_300_K_eV": 0.25}}, "ground_state": {"method": "r²SCAN", "program": "our DFT code", "energy_above_hull_meV_per_atom": 0, "magnetic_order": "none"}, "notes_on_the_results": {"notes": ["Aligned by the mean electrostatic potential, HSE06's valence-band top lies 0.92 eV below r²SCAN's, and its conduction-band bottom 0.26 eV above r²SCAN's, whose gap is 1.30 eV with the supercell's settings. Unless it is said below, a deep level stays put while those edges move, so its depth changes by that edge's shift.", "At a charge of +2, its 2 nearest Ag (at first 2.00 Å away) move by under 0.05 Å on average. At a charge of +1, with one unpaired electron and 56% of the atoms' spin on two O and one Ag, its 2 nearest Ag (at first 2.00 Å away) move about 0.05 Å inwards. At a charge of 0, its 2 nearest Ag (at first 2.00 Å away) move about 0.15 Å inwards. At a charge of −1, with one unpaired electron and 61% of the atoms' spin on two Ag and two O, its 2 nearest Ag (at first 2.00 Å away) move about 0.2 Å inwards.", "By these energies the crystal can't form from O₂ at 1000 K and 1 bar (−1.10 eV for O), so the growth that needs the least of that gas is taken, whether or not it is the best.", "At a charge of 0 the defect can capture a hole from the valence-band top, which frees 1.29 eV. The atoms then move, by 1.7 amu^½ Å in mass-weighted distance, and give 0.19 eV to phonons, so the emission peaks at 1.10 eV. Of that relaxation, 0.08 eV is the correction for the cell's size, mostly for the ions' polarisation beyond it. The motion and its forces are only those within the cell. By the forces that set off that motion, the phonons' mean energy is 38 meV, and so the Huang–Rhys factor is 4.9. That makes the band 0.20 eV wide at half its height in the cold, and 0.25 eV at 300 K. The two states' parabolas cross 1.6 eV up, which is the classical barrier to capture without light. Any error in HSE06's gap passes into these energies. Stiff modes rule the phonons' mean energy, so the Huang–Rhys factor is a lower bound. In our tests in GaN, this method's emission peaks were 0.15 to 0.9 eV too low.", "With the Fermi level less than 0.40 eV above the valence-band top its energy is below zero, so it would form until it had pushed the Fermi level back.", "At a charge of −2, where it isn't stable, the last carriers may be the band's own, which only so small a cell holds near the defect. The level (+2/+1) lies inside r²SCAN's own valence band, and would leave the gap if it moved with that edge to HSE06's. The level (0/−1) lies inside r²SCAN's own conduction band, and would leave the gap if it moved with that edge to HSE06's. HSE06 often makes so wide a gap too narrow, by a few tenths of an eV or, in the widest, by over 2 eV, so levels may lie further from one edge or both than is given, and one just inside the true gap may be missed. The edges' error also passes into the formation energies of charged states, and of those with a shallow or localised carrier.", "The remaining notes are on the crystal's structure and ground state.", "Learned potentials relaxed some other structures of this formula and put them higher, and DFT didn't calculate them, so one may still be lower."]}, "run_times": {"this_property": ["Our DFT code, r²SCAN single point (14 atoms, 4×4×4 k-mesh): 6 s on 4 vCPUs (Intel Xeon Platinum 8488C).", "Our DFT code, HSE06 single point with band energies (14 atoms, 5×5×5 k-mesh, bands at 2 k-points): 89 s on 16 vCPUs (Intel Xeon).", "Our DFT code, r²SCAN single point with band energies (14 atoms, 5×5×5 k-mesh, bands at 4 k-points): 15 s on 4 vCPUs (Intel Xeon).", "Our DFT code, r²SCAN DFPT Γ-point phonons, permittivity and Born charges with their ground state (14 atoms, 128 k-points, further k-points of its own for the field's response): 41 s on 16 vCPUs (AMD EPYC).", "pydefect, finite-size charge corrections, 14 runs: 1 to 2 s each on 4 vCPUs (AMD EPYC), summing to 24 s.", "Its runs, timed or not, include those on the perfect crystal, and any on an element, but not those behind its hull of competing phases."]}}